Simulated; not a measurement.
{"formula": "C6H8N2O3S", "space_group": "P2_1/c", "property": "effective masses", "method": {"name": "r²SCAN+rVV10 without spin–orbit coupling or phonons, as the bare bands' conductivity masses, averaged over each edge's carriers at 300 K", "program": "The DFT code and BoltzTraP2 26.3.1"}, "notes": ["A carrier's mass is the harmonic mean over directions.", "The distance to the next band is the least at one k-point, among the states within 0.1 eV of the edge.", "Values are capped at 50 mₑ. A heavier mass is only rough, and the interpolation's noise can make it far too light.", "Coordinates of k are in the reciprocal axes of the conventional cell.", "The remaining notes are on the crystal's structure and ground state.", "In a crystal of molecules, the gap in r²SCAN+rVV10 was typically 35 to 45% narrower than by G₀W₀ in our tests."], "structure": {"cell": {"a": 5.355, "b": 8.466, "c": 16.184, "beta": 93.95}, "sites": [["C", "4e", 0.0477, 0.1824, 0.401], ["C", "4e", 0.0991, 0.675, 0.4564], ["C", "4e", 0.1199, 0.2354, 0.5459], ["C", "4e", 0.1732, 0.7278, 0.6036], ["C", "4e", 0.1928, 0.1636, 0.4743], ["C", "4e", 0.2423, 0.6575, 0.5298], ["H", "4e", 0.0101, 0.0112, 0.3088], ["H", "4e", 0.1604, 0.6209, 0.4005], ["H", "4e", 0.1336, 0.1865, 0.2776], ["H", "4e", 0.2624, 0.7474, 0.7291], ["H", "4e", 0.3021, 0.0572, 0.3373], ["H", "4e", 0.3614, 0.0929, 0.4753], ["H", "4e", 0.4135, 0.5891, 0.5323], ["H", "4e", 0.4223, 0.6096, 0.6793], ["O", "4e", 0.1304, 0.1724, 0.703], ["O", "4e", 0.4231, 0.1323, 0.1598], ["O", "4e", 0.4825, 0.0893, 0.6259], ["N", "4e", 0.1263, 0.1062, 0.3263], ["N", "4e", 0.3258, 0.7125, 0.6747], ["S", "4e", 0.306, 0.216, 0.6391]], "relaxed_in": "r²SCAN+rVV10", "starting_structure": "a measured one from the Crystallography Open Database"}, "values": {"electron_mass_mₑ": 3.1, "electron_masses_by_direction_mₑ": {"along a": 1.1, "along b": 29, "normal to the ab plane": "over 50"}, "electron_density_of_states_mass_mₑ": 7.8, "effective_density_of_conduction_states_at_300_K_per_cm3": 5.5e+20, "conduction_bottom_at": "zone-boundary point k = (0.5, 0.5, 0)", "distance_to_the_next_conduction_band_eV": 0.0, "hole_mass_mₑ": 6.5, "hole_masses_by_direction_mₑ": {"along b": 3.6, "at 22° from the normal to the bc plane": 8.3, "at 5° from [10−1]": 17}, "hole_density_of_states_mass_mₑ": 8.2, "effective_density_of_valence_states_at_300_K_per_cm3": 5.9e+20, "valence_top_at": "near k = (0.4, 0, −0.5)", "distance_to_the_next_valence_band_eV": 0.0}, "ground_state": {"method": "r²SCAN+rVV10", "program": "dft", "energy_above_hull_meV_per_atom": 170, "magnetic_order": "none"}, "notes_on_the_results": {"notes": ["Electrons, whose edge lies at the zone-boundary point k = (0.5, 0.5, 0): 1.07 mₑ along a, 28.7 along b and over 7100 normal to the ab plane, with a harmonic mean of 3.10. Their density-of-states mass, with all bands and valleys, is 7.82 mₑ. Two bands meet at the edge, to within 5 meV."], "on_the_method": {"known_error": "We have no test on crystals of molecules or on bands as narrow as its electrons' and holes', whose masses depend strongly on the functional, and whose real carriers often hop as small polarons."}}, "run_times": {"this_property": ["r²SCAN+rVV10 single point with band energies, 6 runs (80 atoms, 12 k-points): from 9 s (bands at 2 k-points) to 5.0 min (bands at 320 k-points) on 16 vCPUs, summing to 8.8 min.", "BoltzTraP2, band interpolation and Boltzmann transport (80 atoms, 10 bands, 429 irreducible k-points): 3 s on 4 vCPUs (Intel Xeon).", "Together these used 2.3 vCPU-hours."]}}